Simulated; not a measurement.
{"formula": "Ca2MgCu3Sn4", "space_group": "P-4m2", "property": "Mössbauer parameters", "of": {"nucleus": "119Sn"}, "method": {"name": "r²SCAN", "program": "dft", "known_error": "In our tests its isomer shifts missed 27 measured ones by 0.12 mm/s on average, and its splittings were typically a quarter off, and too large for tin(II)."}, "notes": ["The parameters are for atoms at rest. Velocities are for the γ ray of 23.87 keV. The splitting has the sign of eQVzz, for the excited level's tabulated quadrupole moment Q of −132 mb (Stone, IAEA, INDC(NDS)-0833, 2021). A site's number counts its element's sites in the structure's order.", "The isomer shift is against CaSnO₃ or SnO₂, from the density at the nucleus by a straight line that is fitted to the measured shifts of 27 sites. How well it ranks similar crystals hasn't been tested.", "Spin–orbit coupling is left out, which can move the gradients at and beside Sn. In our tests it moved some heavy elements' by next to nothing, and Bi's in Bi₂Se₃ by over half."], "values": {"sites": {"Sn1": {"isomer_shift_mm_per_s": 1.96, "quadrupole_splitting_mm_per_s": 1.28, "Vzz_1e21_V_per_m2": -15.4, "asymmetry": 0, "Vzz_axis": "along c"}, "Sn2": {"isomer_shift_mm_per_s": 1.96, "quadrupole_splitting_mm_per_s": 1.36, "Vzz_1e21_V_per_m2": -16.4, "asymmetry": 0, "Vzz_axis": "along c"}, "Sn3": {"isomer_shift_mm_per_s": 1.82, "quadrupole_splitting_mm_per_s": -0.86, "Vzz_1e21_V_per_m2": 9.56, "asymmetry": 0.71, "Vzz_axis": "at right angles to c"}}, "mean_isomer_shift_mm_per_s": 1.89}, "structure": {"cell": {"a": 4.346, "c": 11.666}, "sites": [["Ca", "2g", 0, 0.5, 0.256], ["Mg", "1a", 0, 0, 0], ["Cu", "1b", 0.5, 0.5, 0], ["Cu", "2g", 0, 0.5, 0.6353], ["Sn", "1c", 0.5, 0.5, 0.5], ["Sn", "1d", 0, 0, 0.5], ["Sn", "2g", 0, 0.5, 0.853]], "relaxed_in": "r²SCAN", "starting_structure": "a calculated one from the Alexandria database"}, "ground_state": {"method": "r²SCAN", "program": "dft", "energy_above_hull_meV_per_atom": 50, "magnetic_order": "none"}, "notes_on_the_results": {"notes": ["By Löwdin's projections, Sn1's valence shell holds 1.47 s and 3.02 p electrons, of which the p orbital along the axis of Vzz holds 1.23 electrons, and the two across it 0.90 each on average; Sn2's valence shell holds 1.47 s and 3.02 p electrons, of which the p orbital along the axis of Vzz holds 1.23 electrons, and the two across it 0.89 each on average; Sn3's valence shell holds 1.54 s and 3.73 p electrons, of which the p orbital along the axis of Vzz holds 1.16 electrons, and the two across it 1.28 each on average. These counts move charge from anions to cations, so they compare only between sites with like neighbours, and to about 0.03 electron. In our tests such counts followed large changes of a gradient, but not always those of about 10%. In a few test crystals an s electron was worth about +3.6 mm/s of shift, and a p electron −0.4."]}, "run_times": {"this_property": ["r²SCAN single point with electric field gradients, 2 runs (10 atoms): 18 s (864 k-points) and 25 s (1,800 k-points) on 16 vCPUs (AMD EPYC).", "r²SCAN single point (10 atoms, 384 k-points): 27 s on 4 vCPUs (AMD EPYC).", "Together these used 13 vCPU-minutes."]}}